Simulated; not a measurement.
{"formula": "Ba2ScTaO6", "space_group": "Fm-3m", "property": "lattice thermal conductivity", "of": {"temperature_K": 600}, "method": {"name": "the phonons' Boltzmann equation with three-phonon, four-phonon and isotope scattering, and wave-like tunnelling between branches, on forces from r²SCAN", "program": "The DFT code, phono3py 4.13 and FourPhonon 1.3, with our own scripts for the force constants", "known_error": "In our test of r²SCAN near 300 K on 7 crystals with such strongly damped phonons, it was typically a factor of 1.4 from the measured value, and mostly too low."}, "notes": ["The crystal is taken as perfectly ordered, and any mixing of its elements on one kind of site, as in a solid solution, would usually lower the conductivity, and greatly if their masses differ widely.", "The conductivity is a mean over directions, for the perfect lattice as it is at 0 K, whether or not that survives to this temperature.", "The force constants were fitted to the forces in 52 randomly displaced supercells, with Born charges found by perturbation theory with r²SCAN.", "The strongest bonds set the cubic forces' share, which says little of a loosely held atom.", "The carriers' medians are weighted by the heat that each mode carries, and that of the free path needn't be the product of the other two. These medians follow whichever modes still carry the heat, so more scattering can raise them.", "Branches are counted from the lowest at each wavevector.", "The phonons' mesh has 729 wavevectors, and a listed mode's share of the heat is that of all its equivalent wavevectors together. The modes nearest Γ also stand for the longer waves that the mesh misses, so their shares, and those of the lowest frequencies, depend on the mesh.", "Tunnelling between branches is in the conductivity, and is left out of the shares of the heat and of the medians.", "The grains' walls are taken to scatter every phonon.", "Wavevectors q are in the reciprocal axes of the conventional cell.", "The values leave out spin–orbit coupling.", "The remaining notes are on the crystal's structure and ground state.", "In a wide-gap oxide of Ti, V, Nb, Ta, Mo or W, the gap in r²SCAN is typically 0 to 15% below the measured edge of absorption, by our tests."], "caution": "Some of these results are doubtful; see the notes after them.", "values": {"conductivity_W_per_m_K": 3.7, "isotopically_pure_conductivity_W_per_m_K": 3.7, "conductivity_in_100_nm_grains_W_per_m_K": 3.1, "frequency_below_which_heat_is_carried_in_100_nm_grains_cm-1": {"50%": 100, "90%": 319}, "percent_of_heat_by_the_lowest_three_branches_in_100_nm_grains": 50, "lattice_thermal_diffusivity_mm2_per_s": 1.3, "isochoric_heat_capacity_MJ_per_m3_K": 2.8, "heat_carriers": {"median_free_path_nm": 10, "median_speed_km_per_s": 3.2, "median_lifetime_ps": 4.1, "percent_of_heat_capacity_that_carries_half_the_heat": 1.2}, "frequency_below_which_heat_is_carried_cm-1": {"50%": 81, "90%": 296}, "percent_of_heat_by_frequency_cm-1": {"0 to 50": 28, "50 to 100": 32, "100 to 150": 11, "150 to 200": 10, "200 to 250": 5, "250 to 300": 5, "300 to 350": 5, "350 to 400": 3, "over 400": 2}, "percent_of_heat_by_branch": {"1": 16, "2": 18, "3": 26, "4": 1, "5": 1, "6": 2, "7 to 30": 36}, "modes_that_carry_the_most_heat": [{"branch": 3, "at": "q = (1/9, 1/9, 1/9)", "equivalent_wavevectors": 8, "frequency_cm-1": 49, "speed_km_per_s": 6.1, "lifetime_ps": 16, "percent_of_heat": 11.2}, {"branch": 3, "at": "q = (1/3, 1/9, 1/9)", "equivalent_wavevectors": 24, "frequency_cm-1": 87, "speed_km_per_s": 4.6, "lifetime_ps": 6.0, "percent_of_heat": 5.0}, {"branch": 3, "at": "q = (2/9, 2/9, 0)", "equivalent_wavevectors": 12, "frequency_cm-1": 77, "speed_km_per_s": 5.2, "lifetime_ps": 7.2, "percent_of_heat": 4.1}, {"branch": 1, "at": "q = (2/9, 0, 0)", "equivalent_wavevectors": 6, "frequency_cm-1": 33, "speed_km_per_s": 3.4, "lifetime_ps": 24, "percent_of_heat": 3.5}, {"branch": 2, "at": "q = (2/9, 0, 0)", "equivalent_wavevectors": 6, "frequency_cm-1": 33, "speed_km_per_s": 3.4, "lifetime_ps": 24, "percent_of_heat": 3.5}, {"branch": 3, "at": "q = (2/9, 0, 0)", "equivalent_wavevectors": 6, "frequency_cm-1": 56, "speed_km_per_s": 5.7, "lifetime_ps": 8.0, "percent_of_heat": 3.4}, {"branch": 2, "at": "q = (1/9, 1/9, 1/9)", "equivalent_wavevectors": 8, "frequency_cm-1": 29, "speed_km_per_s": 3.5, "lifetime_ps": 14, "percent_of_heat": 3.0}, {"branch": 1, "at": "q = (1/9, 1/9, 1/9)", "equivalent_wavevectors": 8, "frequency_cm-1": 29, "speed_km_per_s": 3.5, "lifetime_ps": 14, "percent_of_heat": 3.0}], "heat_capacity_weighted_anharmonic_linewidth_percent_of_frequency": 4.2, "cubic_forces_at_classical_thermal_displacements_percent_of_harmonic": 20, "four_phonon_percent_of_heat_carrying_phonons_scattering": 14, "tunnelling_percent_of_conductivity": 13}, "structure": {"cell": {"a": 8.237}, "sites": [["Ba", "8c", 0.25, 0.25, 0.25], ["Sc", "4a", 0, 0, 0], ["Ta", "4b", 0.5, 0.5, 0.5], ["O", "24e", 0.2574, 0, 0]], "relaxed_in": "r²SCAN", "starting_structure": "a calculated one from the Materials Project"}, "ground_state": {"method": "r²SCAN", "program": "dft", "energy_above_hull_meV_per_atom": 0, "magnetic_order": "none"}, "notes_on_the_results": {"notes": ["The conductivity would be 16% higher without four-phonon scattering, and 1% lower in the relaxation-time approximation.", "Our own correction for the longest sound waves, which phono3py's mesh samples poorly, gives 12% of the conductivity.", "Tunnelling isn't calculated again for the mean values without four-phonon scattering, with one isotope of each element and in grains, but is held at 0.50 W/(m K).", "By the fitted force constants, the lowest optical mode at Γ is 115 cm⁻¹, with 100% of its kinetic energy on O; and the lowest mode of the waves that double the cell, at L, is 87 cm⁻¹, moving the atoms mostly across the wavevector, with 76% of its kinetic energy on Ba and 21% on Ta.", "At 600 K its phonons are strongly damped. Heat then also shifts their frequencies, which is left out, and can change the value by a third or more.", "A separate calculation of its harmonic spectrum, by frozen waves, found no imaginary mode at its own wavevectors."]}, "run_times": {"this_property": ["Drawing of randomly displaced supercells: 1 s on 4 vCPUs (AMD EPYC).", "r²SCAN single point, 34 runs: from 13 s (30 atoms, 12 k-points) to 39 s (40 atoms, 12 k-points) on 4 vCPUs (AMD EPYC), summing to 13 min.", "r²SCAN single point, 22 runs (50 atoms): from 10 s (2×2×2 k-mesh) to 17 s (9 k-points) on 16 vCPUs (AMD EPYC), summing to 4.5 min.", "r²SCAN DFPT permittivity and Born charges with their ground state (10 atoms, 4×4×4 k-mesh, further k-points of its own for the field's response): 13 s on 4 vCPUs (AMD EPYC).", "phono3py and FourPhonon, phonon Boltzmann transport with three-phonon scattering and randomly sampled four-phonon processes, after a fit of force constants to given forces (10 atoms, 729 three-phonon q-points): 45 s on 16 vCPUs (AMD EPYC).", "Together these used 2.3 vCPU-hours."]}}